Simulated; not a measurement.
{"formula": "C8H16O4", "space_group": "I4", "property": "relaxed structure and formation energy", "method": {"name": "r²SCAN+rVV10", "program": "dft", "known_error": "On molecular and organic crystals with hydrogen in our tests, none with a Hubbard U, it put 14 formation energies 0.1 eV per atom below their measured enthalpies, and made volumes 5% too small, on average. Its competing phases and elements may have used any of our builds. Put on one zero, their energies agreed within 0.13 meV per atom in nine of ten, but about one magnetic run in fifty ended in another state."}, "notes": ["A learned potential took the relaxation's first steps, and DFT finished it. No distortion of lower symmetry was looked for, except any that an order of spins or orbitals brings, so the crystal may be unstable against one.", "The hull is built from a list of measured and predicted phases of these elements, in the same method. Most of those were relaxed by a learned potential and then loosely by DFT, which in a few left the potential's cell as it was.", "The formation energy leaves out zero-point energy, which matters with so much hydrogen.", "The cohesive energy is relative to free atoms, and not to free molecules.", "An organic compound can lie far above the hull and still keep, since its bonds change only over high barriers.", "A label such as C1 counts that element's sites, in the structure's order.", "The formation energy is relative to graphite, H₂ molecules and O₂ molecules.", "In a crystal of molecules, the gap in r²SCAN+rVV10 was typically 35 to 45% narrower than by G₀W₀ in our tests."], "structure": {"cell": {"a": 10.316, "c": 3.996}, "sites": [["C", "8c", 0.0492, 0.1583, 0], ["C", "8c", 0.0922, 0.2951, 0.073], ["H", "8c", 0.0221, 0.364, 0.9723], ["H", "8c", 0.0428, 0.1378, 0.7308], ["H", "8c", 0.0983, 0.3086, 0.3436], ["H", "8c", 0.1869, 0.3144, 0.9633], ["O", "8c", 0.0749, 0.8575, 0.1455]], "relaxed_in": "r²SCAN+rVV10", "before_relaxation": {"source": "a measured one from the Crystallography Open Database", "space_group": "I4", "cell": {"a": 10.497, "c": 4.097}, "sites": [["C", "8c", 0.0475, 0.1558, 0], ["C", "8c", 0.089, 0.291, 0.0717], ["H", "8c", 0.026, 0.352, 0.9893], ["H", "8c", 0.0418, 0.1373, 0.7763], ["H", "8c", 0.097, 0.298, 0.3153], ["H", "8c", 0.169, 0.31, 0.9653], ["O", "8c", 0.0745, 0.8602, 0.1431]]}}, "values": {"formation_energy_eV_per_atom": -0.396, "energy_above_hull_meV_per_atom": 154, "cohesive_energy_eV_per_atom": 4.34, "band_gap_eV": 6.93, "gap_is_direct": false, "least_direct_gap_eV": 6.94, "density_g_per_cm3": 1.38, "volume_Å3_per_atom": 7.59, "magnetic_order": "none", "dimensions_of_bonding": 0, "is_polar": true, "nearest_neighbours_Å": {"C–H": 1.09, "C–O": 1.42}, "neighbours": {"C1": "1 H at 1.10 Å, 2 O at 1.42 Å and 1 C at 1.51 Å", "C2": "3 H at 1.09 Å and 1 C at 1.51 Å", "H1, H2, H3 and H4": "1 C at 1.09 to 1.10 Å", "O": "2 C at 1.42 Å (117° apart)"}, "lowest_mixture_of_other_formulas": [{"formula": "H2O", "space_group": "R-3", "share_of_atoms": 0.429, "formation_energy_eV_per_atom": -1.067, "structure_is_from": "the Materials Project"}, {"formula": "CH4", "space_group": "I-43m", "share_of_atoms": 0.357, "formation_energy_eV_per_atom": -0.258, "structure_is_from": "the Materials Project"}, {"formula": "C", "share_of_atoms": 0.214}], "energy_above_that_mixture_meV_per_atom": 154}, "measured": ["Measured at 150 K: a = 10.497 Å and c = 4.097 Å (Barnett et al., Acta Crystallographica E, 2005; COD 2205445). The relaxed volume is 5.8% smaller. In the measured cell, the relaxed fractional coordinates put every atom but H within 0.06 Å of its measured place, and every H within 0.20 Å. A measured place of H is often rough, above all where it was found with X-rays, which hardly see H and put it too near the atom that it is bonded to.", "Measured: volume 8.06 Å³/atom (150 K, diffraction)."], "notes_on_the_results": {"notes": ["Its volume ends 6% smaller than in the measured structure from which it began. The calculation leaves out thermal and zero-point expansion.", "The strongest bonds, judged by their lengths, form separate C₈H₁₆O₄ groups, and the shortest contact between those is H–H at 2.30 Å. Between atoms other than H it is C–O at 3.49 Å.", "Another structure of this formula, a measured one (COD 7225252) in space group P-1, made of separate C₄H₈O₂ molecules, lies 23 meV per atom below the crystal. That structure has a formation energy of −0.418 eV per atom and 8.3 Å³ per atom, and is listed with 56 atoms in its primitive cell. On its own mesh of k-points, that structure's gap is 5.7 eV in r²SCAN+rVV10.", "No moments survive from a start with parallel spins.", "The band gap is indirect, from the zone-boundary point k = (0.5, 0.5, 0.5) to Γ. The least direct gap lies at Γ. Here k is in the reciprocal axes of the conventional cell."]}, "run_times": {"relaxation_and_ground_state": ["The learned potential PET-MAD, first guess at the structure, which DFT may not use (28 atoms): 11 s on 4 vCPUs (Intel Xeon).", "r²SCAN+rVV10 single point (28 atoms, 48 k-points, spin-polarised): 9 s on 16 vCPUs (Intel Xeon).", "r²SCAN+rVV10 relaxation, 2 runs (28 atoms): 5 s (180 k-points, 2 steps) and 6 s (48 k-points, 12 steps) on 16 vCPUs (AMD EPYC).", "r²SCAN+rVV10 single point with band energies (28 atoms, 48 k-points, bands at 67 k-points): 4 s on 16 vCPUs (AMD EPYC).", "r²SCAN+rVV10 single point with band energies (28 atoms, 48 k-points, bands at 7 k-points): 13 s on 4 vCPUs (Intel Xeon).", "Together these used 8.0 vCPU-minutes."]}}